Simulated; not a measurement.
{"formula": "Ba2InWO6", "space_group": "I4/mmm", "property": "magnetic ground state among collinear orders", "method": {"name": "r²SCAN+U (U = 3 eV on W)", "program": "dft", "known_error": "On oxides and halides with a U in our tests, it told rightly whether a magnet has a net moment or is an antiferromagnet in 158 of 184, missed measured ordered moments by 0.3 μB on average, and gave an order to 10 of 11 that really have none. Its competing phases and elements may have used one too. Put on one zero, their energies agreed within 0.13 meV per atom in nine of ten, but about one magnetic run in fifty ended in another state."}, "notes": ["The moments are spins alone, and a site's is that within a sphere whose radius is about 0.4 of its atom's shortest bond. That holds only a third to three quarters of a 4d or 5d ion's spin.", "A label such as O2 counts that element's sites, in the structure's order.", "The values with spin–orbit coupling rest on a further run, with no atom moved and the spins started along c. All the others leave it out.", "The gap in r²SCAN+U may be too narrow, but a U on Mo or W can also open a gap in a crystal that is really a metal.", "The magnetic orders were compared without spin–orbit coupling, which is strong on W, and can change which is lowest.", "A U can give moments to a compound with one d electron that really has none, as it does the metal SrVO₃, and VO₂, whose ions really pair."], "caution": "Some of these results are doubtful; see the notes after them.", "values": {"magnetic_order": "antiferromagnetic", "kind_of_order_is_decided_in_this_method": true, "net_moment_μB_per_formula_unit": 0.0, "site_moments_μB": {"W": [0.42, -0.42], "O2": [0.03, -0.03]}, "with_spin_orbit": {"sizes_of_spin_moments_μB": {"W": 0.4}}, "without_it_on_the_same_k_points": {"sizes_of_spin_moments_μB": {"W": 0.42}}, "list_of_orders": [{"order": "the ground state's order (spins opposed in half of the W–W pairs at 5.84 Å and all at 5.90 Å)", "energy_meV_per_magnetic_atom": -9.2}, {"order": "spins opposed in half of the W–W pairs at 5.84 Å and half at 5.90 Å", "energy_meV_per_magnetic_atom": -4.9}, {"order": "parallel spins", "energy_meV_per_magnetic_atom": 0}, {"order": "spins opposed in all of the W–W pairs at 5.84 Å and none at 5.90 Å", "energy_meV_per_magnetic_atom": 0.1}]}, "structure": {"cell": {"a": 5.896, "c": 8.173}, "sites": [["Ba", "4d", 0, 0.5, 0.25], ["In", "2a", 0, 0, 0], ["W", "2b", 0, 0, 0.5], ["O", "4e", 0, 0, 0.2661], ["O", "8h", 0.2577, 0.2577, 0]], "relaxed_in": "r²SCAN+U (U = 3 eV on W)", "starting_structure": "a calculated one from the Alexandria database"}, "ground_state": {"method": "r²SCAN+U", "program": "dft", "energy_above_hull_meV_per_atom": 22}, "notes_on_the_results": {"notes": ["By their coarse meshes of k-points, the list's energies can be several meV off.", "Spins are opposed in half of the W–W pairs at 5.84 Å and in all at 5.90 Å. The spins form alternating (110) layers, 4.2 Å apart.", "This is the lowest state found from five collinear starts. The list's distances and energies, per W, are from rougher runs with fewer k-points, on the structure relaxed from parallel spins. With the two compared states relaxed and with the full k-points, this state lies 9.2 meV per W below parallel spins. The list leaves out the state without moments, which lies at +605.", "The electrons with a U may settle in several states, and this is the lowest that a search found in this cell."]}}